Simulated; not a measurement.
{"formula": "ZnSiSb2", "space_group": "I-42d", "property": "lattice thermal conductivity", "of": {"temperature_K": 600}, "method": {"name": "the phonons' Boltzmann equation with three-phonon, four-phonon and isotope scattering, and wave-like tunnelling between branches, on forces from r²SCAN+rVV10", "program": "The DFT code, phono3py 4.13 and FourPhonon 1.3, with our own scripts for the force constants", "known_error": "In our test of r²SCAN near 300 K on 44 crystals that are bonded in three dimensions, it lay typically 13% above single crystals' measured values and 50% above polycrystals', and one in ten was off by a factor of 2."}, "notes": ["The crystal is taken as perfectly ordered, and any mixing of its elements on one kind of site, as in a solid solution, would usually lower the conductivity, and greatly if their masses differ widely.", "The conductivity is a mean over directions, for the perfect lattice as it is at 0 K, whether or not that survives to this temperature.", "The force constants were fitted to the forces in 140 randomly displaced supercells, with Born charges found by perturbation theory with r²SCAN.", "The strongest bonds set the cubic forces' share, which says little of a loosely held atom.", "The carriers' medians are weighted by the heat that each mode carries, and that of the free path needn't be the product of the other two. These medians follow whichever modes still carry the heat, so more scattering can raise them.", "Branches are counted from the lowest at each wavevector.", "The phonons' mesh has 1,210 wavevectors, and a listed mode's share of the heat is that of all its equivalent wavevectors together. The modes nearest Γ also stand for the longer waves that the mesh misses, so their shares, and those of the lowest frequencies, depend on the mesh. The four-phonon rates are sampled at random, so the lifetime and share of a mode that is scattered mostly that way can be far off.", "Tunnelling between branches is in the conductivity, and is left out of the shares of the heat and of the medians.", "The grains' walls are taken to scatter every phonon. The values by axis within one grain have the bulk crystal's tunnelling.", "Wavevectors q are in the reciprocal axes of the conventional cell.", "The values leave out spin–orbit coupling.", "The remaining notes are on the crystal's structure and ground state.", "Without spin–orbit coupling, a narrow gap in r²SCAN+rVV10 of a compound of Sb, Te, Hg or Tl can be too wide as well as too narrow.", "With spin–orbit coupling a gap in r²SCAN+rVV10 is usually too narrow, so it needn't be nearer the real one than the gap without."], "values": {"conductivity_W_per_m_K": 9.2, "conductivity_by_axis_W_per_m_K": {"a": 9.4, "b": 9.4, "c": 8.9}, "isotopically_pure_conductivity_W_per_m_K": 9.3, "conductivity_in_100_nm_grains_W_per_m_K": 4.0, "conductivity_by_axis_within_one_100_nm_grain_W_per_m_K": {"a": 4.3, "b": 4.3, "c": 3.5}, "frequency_below_which_heat_is_carried_in_100_nm_grains_cm-1": {"50%": 54, "90%": 107}, "percent_of_heat_by_the_lowest_three_branches_in_100_nm_grains": 54, "lattice_thermal_diffusivity_mm2_per_s": 6.1, "isochoric_heat_capacity_MJ_per_m3_K": 1.5, "heat_carriers": {"median_free_path_nm": 220, "median_speed_km_per_s": 2.3, "median_lifetime_ps": 88, "percent_of_heat_capacity_that_carries_half_the_heat": 0.69}, "frequency_below_which_heat_is_carried_cm-1": {"50%": 34, "90%": 87}, "percent_of_heat_by_frequency_cm-1": {"0 to 20": 9, "20 to 40": 48, "40 to 60": 20, "60 to 80": 9, "80 to 100": 7, "100 to 120": 3, "over 120": 3}, "percent_of_heat_by_branch": {"1": 29, "2": 26, "3": 22, "4": 2, "5": 3, "6": 4, "7 to 24": 14}, "modes_that_carry_the_most_heat": [{"branch": 3, "at": "q = (1/11, 0, 0)", "equivalent_wavevectors": 4, "frequency_cm-1": 21, "speed_km_per_s": 4.2, "lifetime_ps": 240, "percent_of_heat": 5.1}, {"branch": 3, "at": "q = (1/11, 0, 1/5)", "equivalent_wavevectors": 8, "frequency_cm-1": 34, "speed_km_per_s": 4.3, "lifetime_ps": 120, "percent_of_heat": 4.9}, {"branch": 3, "at": "q = (0, 0, 1/5)", "equivalent_wavevectors": 2, "frequency_cm-1": 23, "speed_km_per_s": 4.1, "lifetime_ps": 280, "percent_of_heat": 3.4}, {"branch": 3, "at": "q = (1/11, 1/11, 0)", "equivalent_wavevectors": 4, "frequency_cm-1": 33, "speed_km_per_s": 4.4, "lifetime_ps": 130, "percent_of_heat": 2.6}, {"branch": 1, "at": "q = (2/11, 1/11, 1/5)", "equivalent_wavevectors": 16, "frequency_cm-1": 28, "speed_km_per_s": 2.2, "lifetime_ps": 140, "percent_of_heat": 2.5}, {"branch": 1, "at": "q = (1/11, 0, 1/5)", "equivalent_wavevectors": 8, "frequency_cm-1": 15, "speed_km_per_s": 2.0, "lifetime_ps": 250, "percent_of_heat": 2.2}, {"branch": 2, "at": "q = (1/11, 0, 0)", "equivalent_wavevectors": 4, "frequency_cm-1": 15, "speed_km_per_s": 2.8, "lifetime_ps": 230, "percent_of_heat": 2.1}, {"branch": 2, "at": "q = (2/11, 1/11, 1/5)", "equivalent_wavevectors": 16, "frequency_cm-1": 30, "speed_km_per_s": 2.1, "lifetime_ps": 130, "percent_of_heat": 2.0}], "heat_capacity_weighted_anharmonic_linewidth_percent_of_frequency": 1.5, "cubic_forces_at_classical_thermal_displacements_percent_of_harmonic": 25, "four_phonon_percent_of_heat_carrying_phonons_scattering": 26, "tunnelling_percent_of_conductivity": 1}, "structure": {"cell": {"a": 6.038, "c": 11.898}, "sites": [["Zn", "4a", 0, 0, 0], ["Si", "4b", 0, 0, 0.5], ["Sb", "8d", 0.2541, 0.25, 0.125]], "relaxed_in": "r²SCAN+rVV10", "starting_structure": "a calculated one from the Alexandria database"}, "ground_state": {"method": "r²SCAN+rVV10", "program": "dft", "energy_above_hull_meV_per_atom": 40, "magnetic_order": "none"}, "notes_on_the_results": {"notes": ["The conductivity would be 38% higher without four-phonon scattering, and unchanged in the relaxation-time approximation.", "Our own correction for the longest sound waves, which phono3py's mesh samples poorly, gives 13% of the conductivity.", "Tunnelling isn't calculated again for the mean values without four-phonon scattering, with one isotope of each element and in grains, but is held at 0.13 W/(m K).", "By the fitted force constants, the lowest optical mode at Γ is 57 cm⁻¹, moving the atoms mostly perpendicular to c, with 63% of its kinetic energy on Sb and 33% on Zn; and the lowest mode of the waves that double the cell, at q = (1/2, 1/2, 0), is 45 cm⁻¹, moving the atoms mostly perpendicular to c, with 67% of its kinetic energy on Sb and 28% on Zn.", "A separate calculation of its harmonic spectrum, by frozen waves, found no imaginary mode at its own wavevectors."]}, "run_times": {"this_property": ["Drawing of randomly displaced supercells: 2 s on 4 vCPUs (AMD EPYC).", "r²SCAN+rVV10 single point, 140 runs: from 7 s (32 atoms, 9 k-points) to 24 s (40 atoms, 12 k-points) on 16 vCPUs (AMD EPYC), summing to 28 min.", "r²SCAN+rVV10 single point, 4 runs (24 atoms, 9 k-points): 15 s each on 4 vCPUs (AMD EPYC), summing to 60 s.", "r²SCAN DFPT permittivity and Born charges with their ground state (8 atoms, 5×5×5 k-mesh, 9×9×9 k-mesh for the density and further k-points of its own for the field's response): 1.9 min on 16 vCPUs (AMD EPYC).", "phono3py and FourPhonon, phonon Boltzmann transport with three-phonon scattering and randomly sampled four-phonon processes, after a fit of force constants to given forces (8 atoms, 1,210 three-phonon q-points): 2.3 min on 16 vCPUs (AMD EPYC).", "Together these used 8.7 vCPU-hours."]}}